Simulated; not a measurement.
{"formula": "AgTeS", "space_group": "P1", "property": "spin–orbit splittings at the band edges", "method": {"name": "r²SCAN with spin–orbit coupling", "program": "dft", "known_error": "In our tests on 11 semiconductors with no atom heavier than tellurium, r²SCAN's split-off energies were typically 5% under the measured ones (in Carrier and Wei, arXiv:cond-mat/0403409), while its gaps are usually too narrow, and its spin splittings have had only one test against measurement (Sakano et al., arXiv:1205.3005)."}, "notes": ["The bands, and so the gap, were made self-consistent with spin–orbit coupling, with no atom moved.", "Coordinates of k are in the reciprocal axes of the conventional cell.", "The remaining notes are on the crystal's structure and ground state.", "r²SCAN+rVV10 puts Cu's and Ag's filled d levels too high, so such a compound's gap is typically 0.6 to 1.1 eV too narrow, and can close."], "caution": "The crystal's structure or ground state is in some doubt; see the notes after the results.", "values": {"r²SCAN_gap_without_the_coupling_eV": 0.42, "r²SCAN_gap_with_the_coupling_eV": 0.37, "valence_top_at": "near k = (0.44, 0.51, 0.04)", "conduction_bottom_at": "near k = (0.14, 0.48, 0.33)", "valence_spin_splitting_meV": 62, "conduction_spin_splitting_meV": 96}, "structure": {"cell": {"a": 4.841, "b": 5.374, "c": 6.514, "alpha": 83.49, "beta": 72.12, "gamma": 63.93}, "sites": [["Ag", "1a", 0, 0, 0], ["Ag", "1a", 0.344, 0.3621, 0.2244], ["Te", "1a", 0.0507, 0.4879, 0.8605], ["Te", "1a", 0.7117, 0.6742, 0.5048], ["S", "1a", 0.4895, 0.8399, 0.1662], ["S", "1a", 0.6002, 0.2688, 0.559]], "relaxed_in": "r²SCAN+rVV10", "starting_structure": "a calculated one from the Alexandria database"}, "ground_state": {"method": "r²SCAN+rVV10", "program": "dft", "energy_above_hull_meV_per_atom": 98, "magnetic_order": "none"}, "notes_on_the_results": {"notes": ["Without the coupling, neither edge is a threefold level that lies clear of the other bands, so no split-off energy is given.", "Spins at the valence edge: the band's two branches lie 62 meV apart. The edge lies 0.120 Å⁻¹ from the zone-boundary point k = (0.5, 0.5, 0), where time reversal makes them meet, and 36 meV higher than the band there. Near that point they part by 2αk, with α of 0.63 eV Å roughly along [3 −3 1], 0.51 roughly along [0 1 1], and next to nothing at right angles to both. But the edge lies in a direction in which they part far less, so it has been moved by something else, and no linear coefficient describes it.", "Spins at the conduction edge: the band's two branches lie 96 meV apart, with their spins roughly along [3 1 1]. The edge is a valley away from the k-points at which time reversal makes them meet, so it has no linear coefficient. Of such points the band comes nearest to the edge at the zone-boundary point k = (0.5, 0.5, 0), 197 meV higher, near which its branches part by 2αk, with α of 1.18 eV Å roughly along [0 3 −1], 0.37 roughly along [1 0 1], and next to nothing at right angles to both.", "The remaining notes are on the crystal's structure and ground state.", "Started from a learned potential's guess instead, DFT relaxes the crystal into another form, with space group P1 and 23.85 Å³ per atom, which is 41 meV per atom lower, and which the energy above the hull doesn't count."]}, "run_times": {"this_property": ["r²SCAN single point, 2 runs (6 atoms): 11 s (75 k-points) and 27 s (280 k-points) on 4 vCPUs (AMD EPYC).", "r²SCAN single point with band energies (6 atoms, 168 k-points, bands at 436 k-points): 14 s on 16 vCPUs (AMD EPYC).", "r²SCAN single point with band energies, 2 runs (6 atoms, 168 k-points): 16 s (bands at 68 k-points) and 22 s (bands at 30 k-points) on 4 vCPUs (AMD EPYC).", "r²SCAN+SOC single point with band energies (6 atoms, 120 k-points, with a search for the band edges over many further k-points): 33 s on 16 vCPUs (AMD EPYC).", "Together these used 18 vCPU-minutes."]}}